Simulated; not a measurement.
{"formula": "BeTe", "space_group": "F-43m", "property": "the elastic constants, and the bulk, shear and Young's moduli, in a hybrid", "method": {"name": "small strains in a hybrid, starting from the crystal as relaxed in B3LYP", "program": "dft", "run_in": "B3LYP", "as_run": ["The DFT code strained the relaxed crystal in B3LYP. Its stresses are corrected for a coarse k-mesh by runs of r²SCAN."], "in_general": "The crystal is strained slightly along each independent direction, in the hybrid that relaxed it and its own magnetic order. Each cell's atoms are relaxed on a coarse k-mesh, and r²SCAN's change of stress on a fine one corrects for that, except in a magnetic or correlated insulator, or where a strain nearly closes r²SCAN's gap. The moduli are Hill's means at 0 K. The DFT code relaxes the crystal and each strained cell's atoms, and gives the stresses. Our own scripts combine them and fit the constants."}, "notes": ["The DFT code strained the relaxed crystal in B3LYP. Its stresses are corrected for a coarse k-mesh by runs of r²SCAN."], "values": {"bulk_modulus_in_GPa": 55, "shear_modulus_in_GPa": 43, "Young's_modulus_in_GPa": 102}, "structure": {"cell": {"a": 5.707}, "sites": [["Be", "4a", 0, 0, 0], ["Te", "4c", 0.25, 0.25, 0.25]], "relaxed_in": "B3LYP", "starting_structure": "a calculated one from the Materials Project"}, "notes_on_the_results": {"notes": ["Elastic constants in GPa (atoms relaxed under strains of about 1%): C₁₁ = 98.8, C₁₂ = 33.6, C₄₄ = 51.3.", "A polycrystal, by Hill's mean: bulk modulus 55.3 GPa, shear modulus 42.8 GPa, Young's modulus 102 GPa, Poisson's ratio 0.19.", "Held at the hybrid's lattice and not its own, and with its atoms relaxed, r²SCAN gives a bulk modulus of 53.4 GPa and a shear modulus of 41.0 GPa."]}, "run_times": {"this_calculation": ["r²SCAN relaxation in a fixed cell for the elastic constants, 3 runs (2 atoms, 7×7×7 k-mesh): from 2 s (1 step) to 6 s (3 steps) on 4 vCPUs (AMD EPYC), summing to 14 s.", "B3LYP relaxation in a fixed cell for the elastic constants, 2 runs (2 atoms, 5×5×5 k-mesh, 3 steps): 33 to 34 s each on 16 vCPUs (Intel Xeon).", "r²SCAN single point for the elastic constants, 4 runs (2 atoms): from 1 s (5×5×5 k-mesh) to 1 s (7×7×7 k-mesh) on 4 vCPUs (AMD EPYC), summing to 4 s.", "Together these used 19 vCPU-minutes."]}}